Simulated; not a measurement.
{"formula": "Ni3Mn3S8", "space_group": "R-3m", "property": "orbital make-up of the electronic states", "method": {"name": "r²SCAN, with Löwdin's projections of the states", "program": "our DFT code", "known_error": "In our tests on 61 crystals, our DFT code and VASP agreed within 0.05 eV on a centre and 1 point on a share nine times in ten, but another choice of orbitals often changes a share by 10 to 60% of itself, and typically moves a centre by 0.1 eV, or by 0.3 for an early metal's d and 0.7 for a metal's p."}, "notes": ["Our DFT code projects the states on free atoms' orbitals, made orthogonal by Löwdin's method, and our own script averages over energy, so counts and shares are approximate.", "A shell's centre is the mean energy of the middle 80% of its filled states, over all its element's atoms, and its marks are the means around their 10% and 90% points. Its count includes its share of the bonds, so a formally empty shell has one too.", "Energies are from the Fermi level, and states are counted down to −12 eV, or −17 for S 3p. A shell may have gaps between its marks, so its centre is a mean and needn't be a level. Weight in a distant band can pull a mark far out, and the centre too.", "Densities of states are of both spins, and are converged to about 5%, except beside narrow peaks and in dips. Those at the Fermi level are averaged over about 0.1 eV, so beside a steep edge they take in its tail.", "The rest of the states lies in shells that aren't named, such as most elements' outer s, or in no orbital, as between the atoms. Most metals' empty p shells aren't projected on, so their neighbours' counts and shares take in part of that weight.", "The remaining notes are on the crystal's structure and ground state.", "Without a U, r²SCAN can turn an insulating sulfide or selenide with moments into a metal, as r²SCAN did GaV₄S₈ in our tests, though most such metals had no gap in HSE06 either.", "r²SCAN can give a metal moments that are too large, or that the real one lacks, and can choose the wrong order."], "structure": {"cell": {"a": 6.821, "c": 16.761}, "sites": [["Ni", "3a", 0, 0, 0], ["Ni", "6c", 0, 0, 0.3759], ["Mn", "9d", 0.5, 0, 0.5], ["S", "6c", 0, 0, 0.2458], ["S", "18h", 0.1582, 0.8418, 0.084]], "relaxed_in": "r²SCAN", "starting_structure": "a calculated one from the Alexandria database"}, "values": {"filled_shells": {"Ni 3d": {"electrons_per_atom": 8.6, "centre_eV": -2.29, "lower_mark_eV": -4.6, "upper_mark_eV": -0.8}, "Mn 3d": {"electrons_per_atom": 5.3, "centre_eV": -3.67, "lower_mark_eV": -5.5, "upper_mark_eV": -1.6}, "S 3p": {"electrons_per_atom": 4.7, "centre_eV": -4.18, "lower_mark_eV": -6.3, "upper_mark_eV": -1.4}}, "states_at_the_fermi_level_per_eV_per_atom": 0.41, "mean_states_per_eV_per_atom_in_ranges_from_the_fermi_level": {"−1.5 to 0 eV": 0.62, "−0.3 to 0 eV": 0.44, "0 to 0.3 eV": 0.42, "0 to 1.5 eV": 0.6}, "shares_at_the_fermi_level_percent": {"S 3p": 42, "Ni 3d": 38, "Mn 3d": 14, "the rest": 6}, "states_at_the_fermi_level_per_eV_per_atom_of_its_element": {"Ni 3d": 0.73, "Mn 3d": 0.27, "S 3p": 0.3}}, "ground_state": {"method": "r²SCAN", "program": "our DFT code", "energy_above_hull_meV_per_atom": 20, "magnetic_order": "ferrimagnetic"}, "notes_on_the_results": {"notes": ["Within 1.5 eV of the Fermi level the density of states, per eV and atom and averaged over about 0.1 eV, is highest (1.15) at the lower end of that range. Within 1.5 eV of the Fermi level it is lowest (0.41) at the Fermi level."]}, "run_times": {"this_property": ["Our DFT code, r²SCAN single point with density of states (14 atoms, 7×7×7 k-mesh, 12×12×12 k-mesh for the density of states, spin-polarised): 83 s on 16 vCPUs (AMD EPYC)."]}}